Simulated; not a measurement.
{"formula": "C9H24Cl2N2O", "space_group": "P-1", "property": "band gap", "method": {"name": "HSE06, without phonons or spin–orbit coupling, but for the values that name the coupling", "program": "dft", "known_error": "In our tests on crystals of molecules or rare-gas atoms, HSE06's gap was 2 to 4.6 eV narrower than our G₀W₀'s and 3.8 narrower than one measured band gap, though 0.3 above one edge of absorption."}, "notes": ["Coordinates of k are in the reciprocal axes of the conventional cell."], "structure": {"cell": {"a": 6.129, "b": 9.804, "c": 11.227, "alpha": 84.61, "beta": 87.54, "gamma": 83.34}, "sites": [["C", "2i", 0.0056, 0.279, 0.0204], ["C", "2i", 0.1192, 0.7945, 0.6458], ["C", "2i", 0.1792, 0.7568, 0.7756], ["C", "2i", 0.1947, 0.2907, 0.8227], ["C", "2i", 0.2282, 0.2852, 0.9561], ["C", "2i", 0.2608, 0.4357, 0.5751], ["C", "2i", 0.3284, 0.8532, 0.819], ["C", "2i", 0.336, 0.1753, 0.5832], ["C", "2i", 0.4039, 0.3077, 0.623], ["H", "2i", 0.0113, 0.7242, 0.6162], ["H", "2i", 0.0371, 0.8998, 0.6343], ["H", "2i", 0.0797, 0.7987, 0.0163], ["H", "2i", 0.0944, 0.6211, 0.9904], ["H", "2i", 0.0814, 0.3811, 0.7945], ["H", "2i", 0.1126, 0.1389, 0.1617], ["H", "2i", 0.0879, 0.431, 0.6013], ["H", "2i", 0.1291, 0.3052, 0.1855], ["H", "2i", 0.1259, 0.1989, 0.801], ["H", "2i", 0.1646, 0.1633, 0.6083], ["H", "2i", 0.2467, 0.9586, 0.8151], ["H", "2i", 0.2688, 0.7889, 0.5894], ["H", "2i", 0.2566, 0.6504, 0.7883], ["H", "2i", 0.2747, 0.4451, 0.4775], ["H", "2i", 0.3144, 0.5275, 0.6076], ["H", "2i", 0.3483, 0.4133, 0.0585], ["H", "2i", 0.3361, 0.1907, 0.984], ["H", "2i", 0.3786, 0.8231, 0.9105], ["H", "2i", 0.3518, 0.1792, 0.4857], ["H", "2i", 0.4763, 0.8524, 0.7615], ["H", "2i", 0.4406, 0.0853, 0.6212], ["H", "2i", 0.4246, 0.6833, 0.4049], ["H", "2i", 0.477, 0.3861, 0.7798], ["H", "2i", 0.4789, 0.7842, 0.2142], ["O", "2i", 0.3299, 0.4043, 0.9735], ["N", "2i", 0.0316, 0.2392, 0.1504], ["N", "2i", 0.4086, 0.3003, 0.7575], ["Cl", "2i", 0.2298, 0.9351, 0.1777], ["Cl", "2i", 0.3004, 0.4522, 0.2459]], "relaxed_in": "r²SCAN+rVV10", "starting_structure": "a measured one from the Crystallography Open Database"}, "values": {"band_gap_eV": 6.92, "gap_type": "direct", "valence_top_at": "Γ", "conduction_bottom_at": "Γ", "least_direct_gap_eV": 6.92, "band_gap_with_spin_orbit_eV": 6.91}, "ground_state": {"method": "r²SCAN+rVV10", "program": "dft", "energy_above_hull_meV_per_atom": 89, "band_gap_eV": 5.98, "magnetic_order": "none"}, "notes_on_the_results": {"notes": ["The valence bands are as high at the zone-boundary point k = (0, 0.5, 0.5), to within 0.01 eV.", "The gap with spin–orbit coupling is HSE06's, less the 0.01 eV that the coupling takes from the gap in r²SCAN on this structure.", "The remaining notes are on the crystal's structure and ground state.", "Its volume ends 5% smaller than in the measured structure from which it began. The calculation leaves out thermal and zero-point expansion."]}, "run_times": {"this_property": ["HSE06 single point with band energies (76 atoms, 8 k-points, bands at 6 k-points): 42 s on 32 vCPUs (Intel Xeon).", "r²SCAN single point, 2 runs (76 atoms): 11 s (60 k-points) and 16 s (16 k-points) on 16 vCPUs.", "r²SCAN single point with band energies, 2 runs (76 atoms, 16 k-points): 19 s (bands at 15 k-points) and 26 s (bands at 80 k-points) on 16 vCPUs (Intel Xeon).", "r²SCAN+SOC single point with band energies (76 atoms, 16 k-points, with a search for the band edges over many further k-points): 47 s on 16 vCPUs (Intel Xeon).", "Together these used 54 vCPU-minutes.", "Of these, the runs added for a study of the band edges with spin–orbit coupling (methods run: r²SCAN, r²SCAN+SOC) used 32 vCPU-minutes.", "A calculation may also rest on runs that weren't added for it."]}}